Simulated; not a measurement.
{"formula": "Cs2MgGe3Se8", "space_group": "P2_12_12_1", "property": "relaxed structure and ground state", "method": {"name": "AM05", "program": "VASP 6.6.1", "in_general": "The crystal is relaxed with density functional theory in VASP, a plane-wave PAW code, using AM05, a GGA functional, with spin. DFT starts from a learned potential's guess (PET-MAD or PET-OMat) where that lies near the starting structure, and from the starting structure too where the guess goes far. A few collinear magnetic orders are tried wherever a moment survives, and the relaxation keeps the starting symmetry unless such an order lowers it. All this is at 0 K, for perfectly ordered crystals, without zero-point energy, spin–orbit coupling, a Hubbard U or long-range dispersion forces. VASP gives the energies, forces and stresses, and our own optimiser moves the atoms and the cell, with the stress corrected for the finite cutoff."}, "values": {"volume_Å3_per_atom": 34.26, "density_g_per_cm3": 3.95, "formation_energy_eV_per_atom": -0.717, "band_gap_eV": 1.67, "least_direct_gap_eV": 1.67, "magnetic_order": "none"}, "structure": {"cell": {"a": 7.731, "b": 13.867, "c": 17.895}, "sites": [["Cs", "4a", 0.21, 0.2126, 0.3468], ["Cs", "4a", 0.2423, 0.1276, 0.9417], ["Mg", "4a", 0.0164, -0.0041, 0.6478], ["Ge", "4a", 0.017, 0.5321, 0.3483], ["Ge", "4a", 0.2289, 0.5482, 0.6825], ["Ge", "4a", 0.2426, 0.5453, 0.0214], ["Se", "4a", -0.0001, 0.4211, 0.4528], ["Se", "4a", 0.0043, 0.9285, 0.2605], ["Se", "4a", 0.0053, 0.1164, 0.7579], ["Se", "4a", 0.0146, 0.1016, 0.5277], ["Se", "4a", 0.2028, 0.384, 0.6414], ["Se", "4a", 0.231, 0.1275, 0.1494], ["Se", "4a", 0.2373, 0.3797, 0.0608], ["Se", "4a", 0.2354, 0.374, 0.8474]], "relaxed_in": "AM05", "starting_structure": "a measured one from the Crystallography Open Database", "before_relaxation": {"space_group": "P2_12_12_1", "cell": {"a": 7.663, "b": 12.724, "c": 17.772}, "sites": [["Cs", "4a", 0.2306, 0.1874, 0.3483], ["Cs", "4a", 0.2442, 0.1261, 0.9462], ["Mg", "4a", 0.0193, 0.001, 0.6524], ["Ge", "4a", 0.0168, 0.5255, 0.3467], ["Ge", "4a", 0.235, 0.5501, 0.6776], ["Ge", "4a", 0.2399, 0.56, 0.017], ["Se", "4a", 0, 0.4027, 0.4497], ["Se", "4a", 0.0038, 0.9127, 0.2622], ["Se", "4a", 0.0089, 0.1212, 0.7677], ["Se", "4a", 0.0154, 0.1207, 0.5353], ["Se", "4a", 0.221, 0.3694, 0.6402], ["Se", "4a", 0.2285, 0.1313, 0.1501], ["Se", "4a", 0.2341, 0.3796, 0.053], ["Se", "4a", 0.2365, 0.3719, 0.8435]]}}, "measured": ["Measured at an unlisted temperature: a = 7.663 Å, b = 12.724 Å and c = 17.772 Å (Morris et al., Chemistry of Materials, 2013; COD 4001805). The relaxed volume is 10.7% larger. In the measured cell, the relaxed fractional coordinates put the farthest atom 0.36 Å from its measured place. One Cs atom's nearest Cs in the measured crystal lies at 4.36 Å, and in the relaxed one those two lie 5.03 Å apart. Either the calculation or the measurement may be at fault, since published coordinates are often much less sure than the cell."], "notes_on_the_results": {"notes": ["Relaxed Cs₂MgGe₃Se₈: space group P2_12_12_1, 56 atoms in the primitive cell, 34.26 Å³ per atom, 3.95 g/cm³", "Neighbours: Cs1 has 10 Se at 3.73 to 4.62 Å and 1 Ge at 4.46 Å [2 more Se at 5.19 to 5.31 Å]. Cs2 has 9 Se at 3.72 to 4.09 Å. Mg has 4 Se (2 at 2.58 and 2 at 2.60 Å) [MgSe₄ tetrahedron, angles 98 to 116°]. Ge1, Ge2 and Ge3 have 4 Se at 2.30 to 2.43 Å [GeSe₄ tetrahedron, angles 97 to 118°]. Se1 and Se5 have 2 Ge at 2.39 to 2.43 Å (83 to 103° apart) and 2 Cs at 3.82 to 4.15 Å. Se2 has 2 Ge at 2.38 and 2.42 Å (102° apart) and 3 Cs (1 at 3.87, 1 at 3.92 and 1 at 4.52 Å). Se3 and Se6 have 1 Ge at 2.30 to 2.33 Å, 1 Mg at 2.58 to 2.60 Å and 2 Cs at 3.72 to 3.79 Å. Se4 has 1 Ge at 2.31 Å, 1 Mg at 2.60 Å and 3 Cs (1 at 3.89, 1 at 4.00 and 1 at 4.15 Å). Se7 has 2 Ge at 2.40 and 2.41 Å (82° apart) and 3 Cs (1 at 3.83, 1 at 3.91 and 1 at 4.09 Å). Se8 has 1 Ge at 2.31 Å, 1 Mg at 2.58 Å and 1 Cs at 3.81 Å. The shortest Ge–Ge distance is 3.17 Å and Mg–Ge 3.65 Å.", "Formation energy: −0.717 eV per atom, from bcc Cs (space group Im-3m), hcp Mg (space group P6_3/mmc), Ge (space group Fd-3m) and trigonal Se (space group P3_121).", "Magnetism: no moments survive from a start with parallel spins.", "Band gap (AM05): 1.67 eV, direct, at a point near k = (0, 0.17, 0). Here k is in the reciprocal axes of the conventional cell."]}, "run_times": {"this_calculation": ["The learned potential PET-MAD, first guess at the structure, which DFT may not use (56 atoms): 18 s on 4 vCPUs (AMD EPYC).", "VASP, AM05 single point, 2 runs (56 atoms): 10 min (4 k-points, spin-polarised, light settings) and 33 min (12 k-points) on 32 vCPUs (AMD EPYC).", "The learned potential PET-OMat, finite-difference Hessian to precondition DFT's relaxation, 2 runs (56 atoms): 14 to 15 s each on 4 vCPUs (Intel Xeon).", "VASP, AM05 relaxation, 2 runs (56 atoms, 4 k-points): 68 min (6 steps) and 1.8 h (8 steps) on 32 vCPUs.", "VASP, AM05 single point with band energies (56 atoms, 6 k-points, bands at 54 k-points): 89 min on 32 vCPUs (AMD EPYC).", "Together these used 164 vCPU-hours."]}}